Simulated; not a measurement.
{"what": "the Hf 4f XPS line, atom by atom", "series": ["the Hf 4f line in this stack, by the atom's bonds and depth, with typical atoms of the commonest and the most unlike bondings", "the core lines of amorphous HfO₂ between electrodes, by the electrode"], "stack": "amorphous HfO₂ between TiN(001) electrodes with 5.2 more O per nm²", "model": "The clean cell has 301 atoms and an area of 116 Å², with sides of 10.8 and 10.8 Å. It repeats the electrode and the oxide with no vacuum, so it's a shorted capacitor with two interfaces, whose outer planes of metal are 20.0 Å apart. The electrode is 5 atomic planes of rock-salt TiN(001). It has r²SCAN's lattice. The oxide has 6 O atoms beyond its formula for each interface. So thin a glass lies partly in layers along the electrodes. In r²SCAN this glass's bands lie about 0.3 eV higher in its middle than near its faces, which a charged defect feels. The learned potential PET-MAD melted the oxide and cooled it over 19 ps to its bulk's density, with springs that kept the electrode whole and the layers from mixing. r²SCAN took the lowest of 3 such stacks, tried 14 local disturbances on it (none of the last round lowered it by over 0.06 eV), and relaxed its atoms and period. It is one model, and a real interface has many structures. A barrier comes from a straight line through the oxide's inner potentials, extended towards the metal, though in a glass they can bend. ", "method": "XPS binding energies by ΔSCF in VASP 6.6.1, with plane waves to 420 eV and PAW potentials, in the meta-GGA r²SCAN, the meta-GGA LAK and the GGA PBEsol, each self-consistent. A binding energy is the total energy with one core electron taken from one atom, less the ground state's, with the atoms held. The valence electrons relax about the hole. The hole is spherical and has no spin, and the other core electrons are frozen, so there are no multiplets, spin–orbit splittings, satellites or widths. The structures were relaxed beforehand in our DFT code's r²SCAN. The runs have the one k-point (¼, ¼, 0), 0.2 eV of Gaussian smearing and no spin. The electron goes to the Fermi level, so the cell stays neutral. The hole's periodic images are removed by this study's own model of a Gaussian charge between grounded plates, with the oxide's calculated optical permittivity. The metal's electrons screen the hole, partly on its own atom, whose gain is counted in the bands within about 1 eV of the Fermi level. Holes are made only in the metal and within about 5.5 Å of it, since in so small a cell a further one and its images can pull the oxide's conduction band down to the Fermi level. The PAW files are Hf_sv_GW, N, O and Ti_sv. Where mixing didn't settle, a run went on by direct minimisation, and any error from FEXCP is that first try's.", "known_errors": "Against measurements, this study's HSE06 values (r²SCAN's at metals) were off on average by 0.32 eV (28.4%) in 55 shifts of atoms at interfaces or defects (with the right sign in 50 of the 51 of 0.3 eV or more), 0.33 eV (12.1%) in 16 shifts between layers (with the right sign in 16 of the 16 of 0.3 eV or more) and 0.42 eV (42% of a typical shift of 1 eV) in 38 lines counted from another element's or from a metal's Fermi level. Our marks are 25% with nine right signs in ten for each of the first two groups, and 0.5 eV for the third. By those, the first misses. Without GeO₂'s values, whose miss led us to change Ge's PAW file, the first group was 0.29 eV (26.6%) off, and the first misses. 49 more measured values have no calculated one. A measured peak's assignment to a bonding is itself often inferred, and some were measured on another shell, as Ga's and Ge's 3d. As a test of the frozen core, HSE06's shifts between gas molecules were set against all-electron ΔSCF in PySCF: Hf 4f was, on average over 3 shifts, 0.29 eV (21%) too large. The oxide's binding energies include this model's interface dipole, and are probably too high: against 18 measurements, such stacks' barriers for electrons in our DFT code's HSE06 were 0.8 eV off on average (25%) with oxidised interfaces and 1.3 eV (42%) with stoichiometric ones, mostly too low. In r²SCAN, in two stacks on Ru, a 4 × 4 mesh of k-points lowered the metal's line by 0.12 to 0.13 eV, which can be most of a metal atom's shift, and six of the oxide's by up to 0.06 eV (6% of a shift of 1 eV). In four stacks, twice the area moved eight of the oxide's lines by −0.07 to +0.12 eV. It raised most those whose hole draws part of an electron into the oxide, as happens where the barrier is low. ", "conventions": "A shift is positive where the binding energy is higher, and counts from a layer's mean line in the clean stack: Hf 4f from that of the amorphous HfO₂. A mean line is that of the layer's regular inner atoms, with their mean initial state and the mean screening of up to three of them. In the oxide they are those 3 to 5.5 Å from the metal, which screens them more than it would a thick film, and so unevenly that this zero is uncertain by a few tenths of an eV. A shift's initial-state part is that of the core's Kohn–Sham level in the ground state, and its final-state part is the rest, which comes from how the hole is screened. Each binding energy is calculated as a difference from the same line in a gas. A shift uses no measured value. Bader charges are our DFT code's, in r²SCAN, without the hole. Atoms keep their numbers in the clean stack. A depth counts from the plane that divides two layers, which an interface's own atoms can lie on either side of.", "mean_lines": [{"line": "Hf 4f", "layer": "amorphous HfO₂", "inner_atoms": 15, "of_which_a_hole_counts_in_the_mean": 3, "shift_eV": "the zero", "Hf 4f binding energy from the Fermi level, less that of gaseous HfF₄ from the vacuum, eV": {"r²SCAN": -8.79, "LAK": -8.65, "PBEsol": -8.79}, "standard_deviation_of_their_initial_state_shifts_in_PBEsol_eV": 0.24, "part of the line that is screening by the other layers, in the continuum model, eV": -0.33}], "atoms_with_a_hole": [{"atom": "Hf199", "place": "3.3 Å into the amorphous HfO₂ from the electrode's outer plane at interface 1", "bonds_angstrom": {"O209": 2.072, "O145": 2.215, "O287": 2.224, "O293": 2.229, "O236": 2.243, "O265": 2.248, "O294": 2.328, "O188": 2.416}, "bader_charge": 2.76, "Hf 4f shift, eV": {"r²SCAN": 0.61, "LAK": 0.61, "PBEsol": 0.57}, "parts_of_PBEsol's_shift_eV": {"initial_state": 0.76, "final_state": -0.19}, "Hf 4f binding energy from the Fermi level, less that of gaseous HfF₄ from the vacuum, eV": {"r²SCAN": -8.18, "LAK": -8.04, "PBEsol": -8.22}, "its_gain_of_electrons_with_the_hole_in_r²SCAN": 0.27}, {"atom": "Hf266", "place": "3.5 Å into the amorphous HfO₂ from the electrode's outer plane at interface 1", "bonds_angstrom": {"O149": 1.994, "O209": 2.004, "O283": 2.046, "O294": 2.07, "O291": 2.09}, "bader_charge": 2.69, "Hf 4f shift, eV": {"r²SCAN": 0.03, "LAK": 0.02, "PBEsol": 0.04}, "parts_of_PBEsol's_shift_eV": {"initial_state": 0.04, "final_state": 0.0}, "Hf 4f binding energy from the Fermi level, less that of gaseous HfF₄ from the vacuum, eV": {"r²SCAN": -8.76, "LAK": -8.63, "PBEsol": -8.75}, "its_gain_of_electrons_with_the_hole_in_r²SCAN": 0.21}, {"atom": "Hf154", "place": "5.5 Å into the amorphous HfO₂ from the electrode's outer plane at interface 1", "bonds_angstrom": {"O292": 1.956, "O236": 2.038, "O264": 2.081, "O197": 2.137, "O214": 2.144, "O149": 2.454}, "bader_charge": 2.72, "Hf 4f shift, eV": {"r²SCAN": -0.08, "LAK": -0.1, "PBEsol": -0.07}, "parts_of_PBEsol's_shift_eV": {"initial_state": -0.17, "final_state": 0.1}, "Hf 4f binding energy from the Fermi level, less that of gaseous HfF₄ from the vacuum, eV": {"r²SCAN": -8.87, "LAK": -8.74, "PBEsol": -8.86}, "its_gain_of_electrons_with_the_hole_in_r²SCAN": 0.21}, {"atom": "Hf206", "place": "3.4 Å into the amorphous HfO₂ from the electrode's outer plane at interface 2", "bonds_angstrom": {"O156": 2.021, "O226": 2.057, "O194": 2.091, "O300": 2.139, "O261": 2.215, "O179": 2.287, "O228": 2.544}, "bader_charge": 2.71, "Hf 4f shift, eV": {"r²SCAN": 0.07, "LAK": 0.08, "PBEsol": 0.05}, "parts_of_PBEsol's_shift_eV": {"initial_state": 0.11, "final_state": -0.06}, "Hf 4f binding energy from the Fermi level, less that of gaseous HfF₄ from the vacuum, eV": {"r²SCAN": -8.72, "LAK": -8.57, "PBEsol": -8.74}, "its_gain_of_electrons_with_the_hole_in_r²SCAN": 0.14}, {"atom": "Hf141", "place": "3.4 Å into the amorphous HfO₂ from the electrode's outer plane at interface 2", "bonds_angstrom": {"O217": 2.035, "O276": 2.038, "O260": 2.138, "O298": 2.151, "O194": 2.215, "O297": 2.229, "O185": 2.246}, "bader_charge": 2.72, "Hf 4f shift, eV": {"r²SCAN": -0.08, "LAK": -0.06, "PBEsol": -0.08}, "parts_of_PBEsol's_shift_eV": {"initial_state": -0.04, "final_state": -0.04}, "Hf 4f binding energy from the Fermi level, less that of gaseous HfF₄ from the vacuum, eV": {"r²SCAN": -8.87, "LAK": -8.71, "PBEsol": -8.87}, "its_gain_of_electrons_with_the_hole_in_r²SCAN": 0.09}, {"atom": "Hf171", "place": "2.6 Å into the amorphous HfO₂ from the electrode's outer plane at interface 2", "bonds_angstrom": {"O299": 2.094, "O274": 2.107, "O222": 2.147, "O272": 2.158, "O232": 2.163, "O163": 2.193, "O180": 2.228, "N11": 2.66}, "bader_charge": 2.69, "Hf 4f shift, eV": {"r²SCAN": -0.08, "LAK": -0.04, "PBEsol": -0.11}, "parts_of_PBEsol's_shift_eV": {"initial_state": 0.04, "final_state": -0.15}, "Hf 4f binding energy from the Fermi level, less that of gaseous HfF₄ from the vacuum, eV": {"r²SCAN": -8.87, "LAK": -8.69, "PBEsol": -8.9}, "its_gain_of_electrons_with_the_hole_in_r²SCAN": 0.09}, {"atom": "Hf159", "place": "2.5 Å into the amorphous HfO₂ from the electrode's outer plane at interface 2", "bonds_angstrom": {"O183": 1.969, "O226": 2.05, "O296": 2.061, "O182": 2.117, "O179": 2.129, "O272": 2.335, "N7": 2.538}, "bader_charge": 2.65, "Hf 4f shift, eV": {"r²SCAN": -0.41, "LAK": -0.38, "PBEsol": -0.41}, "parts_of_PBEsol's_shift_eV": {"initial_state": -0.29, "final_state": -0.12}, "Hf 4f binding energy from the Fermi level, less that of gaseous HfF₄ from the vacuum, eV": {"r²SCAN": -9.19, "LAK": -9.03, "PBEsol": -9.2}, "its_gain_of_electrons_with_the_hole_in_r²SCAN": 0.08}], "agreement_of_the_functionals_on_those_shifts": {"margin": 0.1, "all methods": {"on_each_atom's_sign": {"agree": 2, "disagree": 0, "too_close_to_tell": 5}, "on_each_pair's_order": {"agree": 15, "disagree": 0, "too_close_to_tell": 6}}, "LAK against r²SCAN": {"on_each_atom's_sign": {"agree": 2, "disagree": 0, "too_close_to_tell": 5}, "on_each_pair's_order": {"agree": 15, "disagree": 0, "too_close_to_tell": 6}, "mean_difference": 0.01, "mean_absolute_difference_as_percent_of_the_mean_size": 9.6, "mean_absolute_difference_in_changes_between_atoms_as_percent_of_their_mean_size": 8.1}, "PBEsol against r²SCAN": {"on_each_atom's_sign": {"agree": 2, "disagree": 0, "too_close_to_tell": 5}, "on_each_pair's_order": {"agree": 17, "disagree": 0, "too_close_to_tell": 4}, "mean_difference": -0.01, "mean_absolute_difference_as_percent_of_the_mean_size": 8.1, "mean_absolute_difference_in_changes_between_atoms_as_percent_of_their_mean_size": 7.2}}, "PBEsol's initial-state shifts of all the Hf atoms, with no hole": [{"layer": "amorphous HfO₂", "bonded_to": "six O and one N", "atoms": 1, "mean_eV": -0.29}, {"layer": "amorphous HfO₂", "bonded_to": "seven O and one N", "atoms": 5, "mean_eV": 0.15, "range_eV": [-0.08, 0.43]}, {"layer": "amorphous HfO₂", "bonded_to": "five O", "atoms": 2, "mean_eV": -0.02, "range_eV": [-0.08, 0.04]}, {"layer": "amorphous HfO₂", "bonded_to": "six O", "atoms": 14, "mean_eV": -0.19, "range_eV": [-0.55, 0.23]}, {"layer": "amorphous HfO₂", "bonded_to": "seven O", "atoms": 24, "mean_eV": -0.18, "range_eV": [-0.82, 0.11]}, {"layer": "amorphous HfO₂", "bonded_to": "eight O", "atoms": 7, "mean_eV": -0.02, "range_eV": [-0.53, 0.76]}], "median minutes for one hole on 32 CPUs, with each functional starting from the last one's orbitals": {"PBEsol": 14.1, "r²SCAN": 11.2, "LAK": 9.9}, "run_times": ["single points of the ground state in VASP, in PBEsol, then r²SCAN, then LAK (301 atoms): 3,814 s on 32 vCPUs (AMD EPYC).", "single points with a core hole in VASP, in PBEsol, then r²SCAN, then LAK, 7 runs (301 atoms): 1,277 to 2,928 s each on 32 vCPUs (AMD EPYC, Intel Xeon)."]}